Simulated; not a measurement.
{"material": "amorphous SiO₂/largely crystalline HfO₂ with an oxide layer of 50% Mg and 50% Sr, at 10.9×10¹⁴ cations/cm²", "family": "thinner and thicker dipole layers between amorphous silica and largely crystalline hafnia", "design": {"dopant": "Mg", "codopant": "Sr", "share": 50, "cations": 12}, "added_cations_1e14_per_cm2": {"Mg": 5.44, "Sr": 5.44}, "method": "Learned potentials made this structure. NEP89 quenched the two films, and PET-MAD relaxed them, and then, with every mass set to 25 u, melted the middle of the stack at 5000 K, held it at 3200 K for 4.5 ps, cooled it to 1400 K in 9 ps and then to 100 K, and relaxed it. r²SCAN at 500 eV (PAW, Γ point, dipole correction) then relaxed it for up to 12 steps, towards 0.12 eV/Å. Atoms tagged 0 stayed where the potentials put them, and those tagged 2 moved as one body. The undoped stacks' and crystalline oxides' values were calculated beforehand in the DFT code, with the same PAW files. A threshold shift is the vacuum step of a blank, which is the same stack with a layer of HfO₂, less this stack's. The blank's layer has as many cations as this one. What HSE06 adds to the blank is taken from a blank with eight. No cell was tested for whether bonds still join the silica to the hafnia.", "check_against_measurements": "At this dose the method failed its check. With La, Al and Y, mean shifts from the blank were 0.37 V off, where predicting no shift gives 0.29, though the three came out in the measured order. From the stack with no layer, which wasn't the check's zero, they were 0.20 V off. The measured values were interpolated or scaled from other doses, and the other elements and quantities are unchecked at this one. Measured with Mg alone, in other stacks: −0.2 V (Ritzenthaler et al., ICICDT 2015) and −0.5 V (Sato et al., VLSI Symposium 2008), both at unknown doses. Measured with Sr alone, in other stacks: the most negative of five caps of unknown dose (Kirsch et al., Applied Physics Letters, 2008), whose shifts were 0.25 to 0.6 V in size (Sivasubramani et al., VLSI Symposium 2007).", "limits": "There is no silicon channel, gate metal or fixed charge, and the layer was put at the interface by hand. The potentials have no explicit long-range electrostatics. PET-MAD's energies favour large dipoles more than r²SCAN's do, so it probably exaggerates differences between layers. The slab's free faces can set its gap. The melt's height is fixed by an assumed volume for each oxide, which the added thickness mostly repeats.", "note": "This is one small glass. Its step scatters from glass to glass by 0.6 to 1.2 V, depending on the layer, so only the mean of many is a prediction. A state's shares are as the DFT code divides it among the atoms, and another division would give other shares.", "zero_of_the_shifts": "The blank only adds HfO₂ to HfO₂, which should shift nothing, yet its vacuum step lies 0.41 ± 0.05 V from that of the stack with no layer, for an unknown cause. So the zero of these shifts is unsure by about that much, and those from the blank were mostly more negative than the measured ones.", "threshold_shift_of_all_cells_V": {"mean": -1.234, "standard_error": 0.091, "cells": 128, "mean_from_the_stack_with_no_layer": -0.824}, "r2SCAN": {"vacuum_step_hafnia_less_silica_eV": -0.221, "slab_gap_eV": 3.999, "highest_filled_state_shares": {"O": 0.95, "Si": 0.0, "Hf": 0.04, "Mg": 0.0, "Sr": 0.0}, "lowest_empty_state_shares": {"O": 0.64, "Si": 0.1, "Hf": 0.06, "Mg": 0.04, "Sr": 0.16}, "threshold_shift_V": -1.064, "largest_force_left_eV_per_angstrom": 0.099, "dopants": {"Mg": {"effective_coordination_number": 4.4, "oxygen_bond_angstrom": 2.011, "share_of_its_oxygens_on_Si": 0.44, "share_of_its_oxygens_on_Hf": 0.6}, "Sr": {"effective_coordination_number": 5.42, "oxygen_bond_angstrom": 2.559, "share_of_its_oxygens_on_Si": 0.54, "share_of_its_oxygens_on_Hf": 0.54}}, "Si_O_Si_bridges": 40, "oxygens_on_one_Si": 16, "O_O_bonds": 0}, "structure_from_the_learned_potentials": {"cell_angstrom": [10.5, 10.5, 30.0], "elements": "O O Si Si Si Si O Si O O O Si O O O O O O O O Si Si Si Si O O O O O O O Si O O O O O O Si O Si O O O Si Si Si Si O O Si Si Si O O O Si O O O O O O Si Si Si O O O O O O Hf O O O Hf O Hf O O Hf Hf O Hf O O O O Hf O Hf Hf O O O O O O O O O O O O O O O O Hf O O Hf Hf O Hf O O O O Hf Hf Hf O Hf Hf Hf Hf O O O O O O Hf O O O O Hf Hf O O Hf O O Mg Mg Mg O Sr O Mg Sr O O Sr O O Sr O O Mg Sr O Sr O Mg", "tags": "010000111110011101010010010000100010011011011011111011111011000100110000112111222221222122211122112221212111111212222112121212211211222112112121111111111111111111111111", "positions_angstrom": [[1.488, 1.186, 7.144], [3.325, 1.411, 10.054], [5.208, 3.607, 6.488], [2.001, 6.512, 8.709], [0.108, 1.765, 7.838], [2.524, 10.424, 6.918], [8.645, 2.408, 10.785], [7.148, 8.803, 17.245], [3.854, 3.016, 13.225], [1.764, 2.924, 11.477], [6.904, 2.004, 12.812], [10.142, 4.735, 8.138], [2.964, 9.984, 8.437], [9.374, 0.839, 12.634], [4.761, 9.777, 10.509], [6.54, 8.397, 18.679], [0.076, 7.246, 5.344], [8.828, 8.024, 14.936], [6.92, 10.474, 6.356], [6.564, 7.66, 16.153], [5.449, 0.636, 6.69], [6.545, 5.991, 6.63], [3.523, 6.079, 11.086], [3.738, 6.014, 6.353], [5.057, 3.62, 8.104], [6.679, 3.91, 10.119], [7.717, 6.801, 5.874], [5.443, 2.107, 6.011], [2.614, 6.814, 5.52], [1.752, 9.341, 5.986], [2.473, 6.926, 10.186], [5.653, 4.68, 9.168], [9.348, 0.839, 7.329], [1.266, 7.563, 7.713], [7.548, 8.035, 10.814], [9.539, 5.99, 7.318], [3.376, 6.123, 7.938], [0.844, 7.154, 14.697], [8.234, 3.964, 10.605], [9.103, 8.836, 6.459], [3.861, 7.803, 13.342], [0.575, 1.767, 9.402], [10.342, 3.314, 7.358], [7.858, 0.468, 18.98], [8.006, 1.378, 11.856], [9.23, 7.217, 6.274], [2.458, 3.672, 12.754], [7.529, 7.127, 14.863], [4.506, 5.192, 10.179], [9.15, 4.542, 9.408], [1.753, 1.639, 10.512], [4.172, 0.146, 9.315], [0.753, 7.695, 13.174], [8.23, 4.763, 11.997], [9.713, 9.602, 10.63], [1.336, 0.391, 11.475], [10.414, 10.27, 11.936], [7.96, 9.428, 8.554], [1.403, 3.978, 13.938], [7.373, 0.097, 11.023], [6.523, 4.466, 6.062], [3.907, 4.44, 5.925], [3.986, 0.092, 6.171], [8.149, 9.383, 10.176], [1.427, 7.761, 6.096], [8.323, 10.082, 7.127], [4.525, 7.019, 11.97], [0.65, 3.098, 19.101], [5.176, 6.732, 6.163], [1.083, 5.178, 8.749], [6.45, 5.825, 8.28], [5.37, 0.556, 8.31], [7.413, 1.819, 20.508], [5.362, 5.01, 16.544], [7.531, 4.369, 22.833], [6.899, 6.986, 13.383], [4.096, 6.613, 16.777], [9.377, 5.521, 20.923], [7.532, 8.15, 24.212], [0.536, 6.904, 22.631], [4.031, 4.375, 22.843], [5.782, 5.486, 23.117], [4.029, 8.153, 24.218], [9.126, 7.997, 20.44], [5.782, 0.242, 23.125], [0.531, 4.374, 22.843], [9.281, 1.604, 24.605], [2.052, 3.152, 16.834], [2.28, 1.609, 24.612], [4.031, 2.905, 24.236], [5.782, 1.606, 24.603], [0.383, 6.882, 20.49], [9.366, 4.274, 19.186], [9.165, 2.867, 20.673], [2.282, 9.301, 24.649], [2.281, 4.054, 24.656], [5.8, 5.975, 20.972], [5.827, 0.37, 21.002], [9.278, 4.05, 24.654], [0.534, 9.628, 22.833], [4.024, 1.656, 22.65], [7.667, 2.974, 18.506], [2.28, 6.859, 24.596], [4.746, 9.13, 13.325], [7.53, 1.652, 22.647], [7.038, 2.792, 15.918], [7.89, 5.543, 15.301], [3.792, 8.524, 20.014], [7.901, 5.672, 18.621], [7.229, 4.564, 17.043], [8.821, 8.83, 17.483], [4.019, 6.904, 22.632], [9.419, 9.587, 19.346], [0.533, 8.151, 24.217], [5.783, 9.297, 24.644], [2.281, 0.247, 23.13], [7.531, 9.624, 22.826], [0.356, 0.475, 18.912], [3.386, 3.105, 19.236], [4.03, 9.628, 22.833], [2.548, 9.6, 18.522], [0.531, 2.904, 24.237], [4.152, 1.778, 20.482], [9.282, 6.854, 24.584], [0.413, 1.665, 20.555], [9.281, 5.485, 23.116], [2.281, 5.491, 23.121], [4.028, 6.649, 20.484], [5.806, 2.891, 20.543], [5.784, 4.051, 24.655], [9.43, 4.226, 17.023], [0.876, 8.451, 19.187], [5.78, 6.857, 24.583], [0.533, 1.656, 22.65], [7.531, 2.902, 24.233], [2.204, 5.866, 20.976], [9.377, 0.325, 21.035], [9.28, 9.295, 24.642], [0.472, 5.657, 18.856], [7.878, 1.42, 17.105], [9.283, 0.241, 23.126], [2.259, 0.814, 20.949], [7.53, 6.898, 22.629], [2.171, 4.429, 18.314], [4.151, 0.456, 18.875], [10.34, 6.89, 12.189], [5.4, 9.586, 19.618], [8.442, 6.722, 12.064], [7.589, 6.662, 20.441], [3.868, 6.766, 14.599], [10.47, 9.67, 15.576], [3.766, 5.842, 18.658], [2.11, 5.663, 14.7], [9.632, 3.41, 14.711], [3.535, 8.442, 17.298], [2.339, 7.957, 12.8], [3.997, 1.88, 16.913], [0.241, 9.291, 13.177], [2.304, 5.763, 16.617], [6.101, 4.354, 13.567], [2.782, 5.197, 12.204], [9.668, 1.358, 16.282], [5.825, 8.504, 11.663], [10.081, 6.588, 16.755], [6.769, 10.286, 16.641], [4.71, 0.896, 12.399], [2.027, 0.223, 16.932], [0.807, 1.76, 17.411]]}, "structure_after_r2SCAN": {"cell_angstrom": [10.5, 10.5, 30.0], "elements": "O O Si Si Si Si O Si O O O Si O O O O O O O O Si Si Si Si O O O O O O O Si O O O O O O Si O Si O O O Si Si Si Si O O Si Si Si O O O Si O O O O O O Si Si Si O O O O O O Hf O O O Hf O Hf O O Hf Hf O Hf O O O O Hf O Hf Hf O O O O O O O O O O O O O O O O Hf O O Hf Hf O Hf O O O O Hf Hf Hf O Hf Hf Hf Hf O O O O O O Hf O O O O Hf Hf O O Hf O O Mg Mg Mg O Sr O Mg Sr O O Sr O O Sr O O Mg Sr O Sr O Mg", "tags": "010000111110011101010010010000100010011011011011111011111011000100110000112111222221222122211122112221212111111212222112121212211211222112112121111111111111111111111111", "positions_angstrom": [[1.488, 1.186, 7.144], [3.345, 1.447, 10.003], [5.208, 3.607, 6.488], [2.001, 6.512, 8.709], [0.108, 1.765, 7.838], [2.524, 10.424, 6.918], [8.623, 2.417, 10.718], [7.056, 9.004, 17.003], [3.761, 2.974, 13.261], [1.824, 3.074, 11.332], [6.896, 2.072, 12.756], [10.142, 4.735, 8.138], [2.964, 9.984, 8.437], [9.38, 0.923, 12.604], [4.772, 9.8, 10.515], [6.445, 8.58, 18.424], [0.076, 7.246, 5.344], [8.782, 8.177, 14.631], [6.92, 10.474, 6.356], [6.511, 7.863, 15.907], [5.449, 0.636, 6.69], [6.545, 5.991, 6.63], [3.546, 6.117, 11.07], [3.738, 6.014, 6.353], [5.057, 3.62, 8.104], [6.684, 3.97, 10.154], [7.717, 6.801, 5.874], [5.443, 2.107, 6.011], [2.614, 6.814, 5.52], [1.752, 9.341, 5.986], [2.459, 6.919, 10.183], [5.653, 4.68, 9.168], [9.348, 0.839, 7.329], [1.266, 7.563, 7.713], [7.629, 8.063, 10.777], [9.539, 5.99, 7.318], [3.376, 6.123, 7.938], [0.794, 7.203, 14.511], [8.25, 3.988, 10.61], [9.103, 8.836, 6.459], [3.833, 7.915, 13.234], [0.58, 1.803, 9.389], [10.342, 3.314, 7.358], [7.844, 0.634, 18.717], [7.995, 1.416, 11.825], [9.23, 7.217, 6.274], [2.435, 3.707, 12.704], [7.474, 7.294, 14.661], [4.497, 5.196, 10.165], [9.141, 4.568, 9.399], [1.79, 1.73, 10.463], [4.172, 0.146, 9.315], [0.749, 7.78, 13.007], [8.314, 4.766, 12.014], [9.749, 9.754, 10.535], [1.363, 0.541, 11.488], [10.431, 10.391, 11.861], [7.96, 9.428, 8.554], [1.307, 4.038, 13.795], [7.377, 0.104, 11.033], [6.523, 4.466, 6.062], [3.907, 4.44, 5.925], [3.986, 0.092, 6.171], [8.184, 9.427, 10.161], [1.427, 7.761, 6.096], [8.323, 10.082, 7.127], [4.515, 7.127, 11.88], [0.574, 3.209, 18.859], [5.176, 6.732, 6.163], [1.083, 5.178, 8.749], [6.45, 5.825, 8.28], [5.37, 0.556, 8.31], [7.349, 1.95, 20.271], [5.343, 5.188, 16.218], [7.476, 4.516, 22.591], [6.828, 7.097, 13.192], [4.024, 6.744, 16.603], [9.323, 5.658, 20.692], [7.477, 8.297, 23.97], [0.481, 7.05, 22.389], [3.976, 4.521, 22.601], [5.727, 5.632, 22.874], [3.975, 8.3, 23.976], [9.068, 8.133, 20.186], [5.727, 0.388, 22.883], [0.476, 4.52, 22.6], [9.226, 1.751, 24.363], [2.01, 3.248, 16.605], [2.225, 1.756, 24.37], [3.976, 3.052, 23.994], [5.727, 1.753, 24.361], [0.326, 7.001, 20.248], [9.308, 4.404, 18.976], [9.106, 2.987, 20.433], [2.227, 9.448, 24.407], [2.226, 4.2, 24.414], [5.743, 6.124, 20.731], [5.769, 0.494, 20.741], [9.223, 4.196, 24.412], [0.479, 9.774, 22.591], [3.969, 1.802, 22.407], [7.578, 3.139, 18.273], [2.225, 7.005, 24.354], [4.748, 9.215, 13.295], [7.475, 1.798, 22.405], [6.974, 2.992, 15.666], [7.865, 5.736, 15.127], [3.672, 8.639, 19.777], [7.851, 5.843, 18.417], [7.178, 4.744, 16.865], [8.726, 9.004, 17.217], [3.964, 7.05, 22.39], [9.366, 9.717, 19.099], [0.478, 8.298, 23.975], [5.728, 9.444, 24.402], [2.226, 0.394, 22.888], [7.476, 9.771, 22.584], [0.363, 0.561, 18.684], [3.302, 3.207, 19.017], [3.975, 9.775, 22.591], [2.436, 9.735, 18.3], [0.476, 3.051, 23.995], [4.089, 1.891, 20.242], [9.228, 7.001, 24.342], [0.358, 1.783, 20.318], [9.226, 5.632, 22.874], [2.226, 5.638, 22.879], [3.962, 6.771, 20.256], [5.741, 3.011, 20.293], [5.73, 4.198, 24.413], [9.344, 4.376, 16.809], [0.781, 8.54, 18.903], [5.725, 7.004, 24.341], [0.478, 1.803, 22.408], [7.476, 3.049, 23.991], [2.142, 5.989, 20.733], [9.332, 0.445, 20.784], [9.225, 9.441, 24.4], [0.416, 5.761, 18.632], [7.79, 1.6, 16.868], [9.228, 0.388, 22.884], [2.201, 0.928, 20.716], [7.475, 7.044, 22.387], [2.117, 4.523, 18.084], [4.051, 0.57, 18.618], [10.39, 6.978, 11.971], [5.276, 9.701, 19.393], [8.495, 6.744, 12.005], [7.54, 6.801, 20.242], [3.81, 6.863, 14.461], [10.376, 9.843, 15.382], [3.747, 5.924, 18.442], [2.068, 5.728, 14.526], [9.51, 3.573, 14.485], [3.413, 8.563, 17.067], [2.331, 8.091, 12.666], [3.885, 1.877, 16.566], [0.233, 9.362, 13.048], [2.247, 5.868, 16.433], [5.99, 4.436, 13.645], [2.892, 5.242, 12.257], [9.577, 1.517, 16.076], [5.941, 8.506, 11.724], [10.024, 6.735, 16.565], [6.658, 10.484, 16.401], [4.727, 0.932, 12.384], [1.932, 0.324, 16.653], [0.739, 1.886, 17.182]]}, "run_times": ["melt and quench of 2 cells with the learned potential PET-MAD, 64 runs (168 atoms): 3,238 to 5,884 s each on 4 vCPUs (AMD EPYC, Intel Xeon).", "r²SCAN relaxation, 128 runs (168 atoms): 125 to 979 s each on 16 vCPUs (AMD EPYC, Intel Xeon).", "HSE06 single point, 4 runs (168 atoms): 448 to 914 s each on 16 vCPUs (AMD EPYC, Intel Xeon)."]}